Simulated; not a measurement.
{"series": "The residual resistivity of NiSi2 (fluorite) with N between the sites", "what_changes": "their number", "about": "These values are gathered from the members' own records, and the series may have further members that aren't given here. A pair of members is compared in the methods that have both. The methods disagree on it if two put it in opposite orders, each by more than any stated margin, and it's otherwise too close to tell if one is within that margin. Signs are counted likewise. A percentage is null where the mean size is within the margin. Agreement between methods doesn't show that they're right.", "quantities": [{"quantity": "the residual resistivity, in µΩ·cm", "methods_and_checks": ["The Kubo–Greenwood formula on plane-wave DFT in VASP, with our own extrapolation from an added scattering rate η to none, in three random supercells of about 200 sites, with their atoms at rest after relaxations by a learned potential and then PBEsol. That potential alone chose the place between the sites. The cells' scatter leaves a value unsure by several per cent or more, in all the methods alike, so close members' order is unsure. We didn't calculate whether a crystal would hold so much disorder. We compared about 680 of our results with about 3 defects for each 100 sites, in PBEsol, with the dilute limit by another method and program, which they needn't match exactly. In hosts with ample carriers, about 530 defects with no spin gave a median of 0.99 times that limit, with four fifths between 0.78 and 1.22 times, and all between 0.3 and 2.5. Another 70 weak scatterers, whose limit is under 5 µΩ·cm, gave 0.8 to 2.3 times, and 34 that were run with spin 0.2 to 1.9. In semimetals and other hosts with few carriers, 46 gave 0.1 to 3.3 times. That leaves out the cases that we call unresolved and ten whose guests lay in another place, and no larger amount was compared. The functionals share these errors, so their spread is no bound on them. This method narrowly passed its lab check on crystals. r²SCAN (or PBEsol, for three with moments) was off by a factor of 1.32 on average, where our limit for passing is 1.35, against the measured residual resistivities of 21 crystals with 2 to 26% of vacancies or solutes. It gave 0.6 to 1.3 times the measured value, but 3.5 times for one nitride whose perfect crystal is unstable. It put in the right order all ten pairs that differ only in amount, and whose measured values differ by over 20%. None had interstitials or exchanged atoms, and none was of NiAl, TiN, Ru, Mo, Rh or Ir."], "members": [{"member": "2.9 for each 100 of all its sites", "note": "In PBEsol and LDA the cells differ so much that the value is over 15% unsure.", "r²SCAN": 54.8, "PBEsol": 57.0, "LDA": 56.3}, {"member": "5.8 for each 100 of all its sites", "note": "A relaxation stopped early, with forces of up to 0.30 eV/Å and pressures of up to 0.1 GPa.", "r²SCAN": 115.0, "PBEsol": 109.0, "LDA": 107.0}, {"member": "12.1 for each 100 of all its sites", "note": "A relaxation stopped early, with forces of up to 0.27 eV/Å and pressures of up to 0.3 GPa.", "r²SCAN": 242.0, "PBEsol": 208.0, "LDA": 201.0}], "agreement": {"margin": 2.0, "all methods": {"on_each_member's_sign": {"agree": 3, "disagree": 0}, "on_each_pair's_order": {"agree": 3, "disagree": 0}}, "PBEsol against r²SCAN": {"on_each_member's_sign": {"agree": 3, "disagree": 0}, "on_each_pair's_order": {"agree": 3, "disagree": 0}, "mean_difference": -12.6, "mean_absolute_difference_as_percent_of_the_mean_size": 10.2, "mean_absolute_difference_in_changes_between_members_as_percent_of_their_mean_size": 19.3}, "LDA against r²SCAN": {"on_each_member's_sign": {"agree": 3, "disagree": 0}, "on_each_pair's_order": {"agree": 3, "disagree": 0}, "mean_difference": -15.8, "mean_absolute_difference_as_percent_of_the_mean_size": 12.3, "mean_absolute_difference_in_changes_between_members_as_percent_of_their_mean_size": 22.7}}}]}